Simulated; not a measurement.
{"formula": "Rh7Zn5B3", "space_group": "Pmma", "property": "relaxed structure and formation energy", "method": {"name": "r²SCAN", "program": "dft", "known_error": "On alloys and other crystals with few anions or none in our tests, it missed measured formation enthalpies by 0.05 eV per atom and volumes by 1.5% on average. Its competing phases and elements may have used one too. Put on one zero, their energies agreed within 0.13 meV per atom in nine of ten, but about one magnetic run in fifty ended in another state."}, "notes": ["A learned potential took the relaxation's first steps, and DFT finished it. No distortion of lower symmetry was looked for, except any that an order of spins or orbitals brings, so the crystal may be unstable against one.", "The hull is built from a list of measured and predicted phases of these elements, in the same method. Most of those were relaxed by a learned potential and then loosely by DFT, which in a few left the potential's cell as it was.", "In our tests the cohesive energies of 22 transition metals missed by 0.4 eV per atom on average, and a compound carries its elements' errors in proportion.", "The states at the Fermi level are averaged over about 0.1 eV.", "A label such as Rh1 counts that element's sites, in the structure's order.", "The formation energy is relative to fcc Rh, hcp Zn and α-rhombohedral B.", "Our list of phases has no other structure of this formula, so none was compared."], "values": {"formation_energy_eV_per_atom": -0.483, "energy_above_hull_meV_per_atom": 0, "cohesive_energy_eV_per_atom": 4.75, "band_gap_eV": 0.0, "states_at_fermi_level_per_eV_per_atom": 0.29, "unenhanced_sommerfeld_coefficient_mJ_per_K2_per_mol_of_atoms": 0.68, "density_g_per_cm3": 9.85, "volume_Å3_per_atom": 12.13, "magnetic_order": "none", "dimensions_of_bonding": 3, "is_polar": false, "nearest_neighbours_Å": {"Rh–B": 2.1, "Zn–B": 2.48, "Rh–Zn": 2.59, "Zn–Zn": 2.64}, "neighbours": {"Rh1 and Rh2": "4 B at 2.19 to 2.21 Å, 4 Zn at 2.68 to 2.83 Å and 6 Rh at 2.72 to 2.96 Å", "Rh3": "2 B at 2.20 Å (80° apart), 8 Zn (4 at 2.69 and 4 at 2.73 Å) and 4 Rh (2 at 2.83 and 2 at 2.91 Å)", "Rh4": "2 B at 2.10 Å (85° apart), 6 Zn (2 at 2.59, 2 at 2.61 and 2 at 2.81 Å) and 5 Rh at 2.72 to 2.96 Å", "Rh5": "2 B at 2.16 Å (82° apart), 6 Zn (2 at 2.59 and 4 at 2.64 Å) and 6 Rh at 2.74 to 2.91 Å", "Zn1": "8 Rh (4 at 2.59 and 4 at 2.64 Å), 3 B (1 at 2.65 and 2 at 2.95 Å) and 2 Zn at 2.83 Å", "Zn2": "1 B at 2.48 Å, 8 Rh at 2.59 to 2.69 Å and 3 Zn (1 at 2.64 and 2 at 2.83 Å)", "Zn3": "4 Zn (1 at 2.64, 1 at 2.65 and 2 at 2.83 Å), 8 Rh at 2.68 to 2.83 Å and 2 B at 2.80 and 2.87 Å", "B1": "6 Rh (4 at 2.16 and 2 at 2.20 Å) and 3 Zn (2 at 2.48 and 1 at 2.65 Å)", "B2": "6 Rh (2 at 2.10, 2 at 2.19 and 2 at 2.21 Å) and 3 Zn (1 at 2.80, 1 at 2.87 and 1 at 2.95 Å) [BRh₆ trigonal prism]"}, "lowest_mixture_of_other_formulas": [{"formula": "Rh17Zn15B6", "space_group": "Pmm2", "share_of_atoms": 0.633, "formation_energy_eV_per_atom": -0.476, "structure_is_from": "the Materials Project"}, {"formula": "Rh2ZnB", "space_group": "Cmcm", "share_of_atoms": 0.333, "formation_energy_eV_per_atom": -0.48, "structure_is_from": "OQMD"}, {"formula": "RhB", "space_group": "P6_3/mmc", "share_of_atoms": 0.033, "formation_energy_eV_per_atom": -0.435, "structure_is_from": "the Materials Project"}], "energy_above_that_mixture_meV_per_atom": -7}, "structure": {"cell": {"a": 10.998, "b": 2.835, "c": 11.675}, "sites": [["Rh", "2a", 0, 0, 0], ["Rh", "2e", 0.25, 0, 0.0243], ["Rh", "2e", 0.25, 0, 0.6836], ["Rh", "4i", 0.079, 0, 0.2205], ["Rh", "4i", 0.1254, 0, 0.464], ["Zn", "2f", 0.25, 0.5, 0.313], ["Zn", "4j", 0.0482, 0.5, 0.6347], ["Zn", "4j", 0.1295, 0.5, 0.8478], ["B", "2f", 0.25, 0.5, 0.54], ["B", "4j", 0.1177, 0.5, 0.0933]], "relaxed_in": "r²SCAN", "before_relaxation": {"source": "a calculated one from the Materials Project", "space_group": "Pmma", "cell": {"a": 11.016, "b": 2.837, "c": 11.695}, "sites": [["Rh", "2a", 0, 0, 0], ["Rh", "2e", 0.25, 0, 0.0254], ["Rh", "2e", 0.25, 0, 0.6826], ["Rh", "4i", 0.078, 0, 0.2206], ["Rh", "4i", 0.1256, 0, 0.4632], ["Zn", "2f", 0.25, 0.5, 0.3116], ["Zn", "4j", 0.0488, 0.5, 0.6344], ["Zn", "4j", 0.1302, 0.5, 0.848], ["B", "2f", 0.25, 0.5, 0.5391], ["B", "4j", 0.1174, 0.5, 0.0935]]}}, "notes_on_the_results": {"notes": ["The relaxed crystal is itself among the listed phases, one from the Materials Project, and the Materials Project or the COD lists a sample in its space group.", "No lower state came from starting with parallel spins."]}, "run_times": {"relaxation_and_ground_state": ["The learned potential PET-MAD, first guess at the structure, which DFT may not use (30 atoms): 11 s on 4 vCPUs (AMD EPYC).", "r²SCAN single point (30 atoms, 28 k-points, spin-polarised): 42 s on 4 vCPUs (AMD EPYC).", "r²SCAN single point, 4 runs (30 atoms): from 12 s (108 k-points, light settings) to 23 s (108 k-points, spin-polarised, light settings) on 16 vCPUs (AMD EPYC), summing to 74 s.", "r²SCAN relaxation (30 atoms, 126 k-points, 6 steps): 38 s on 16 vCPUs (AMD EPYC).", "r²SCAN single point with band energies (30 atoms, 126 k-points, bands at 133 k-points): 44 s on 16 vCPUs (AMD EPYC).", "Together these used 45 vCPU-minutes."]}}